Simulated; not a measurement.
{"series": "Cr through openings in monolayer 1H-WSe₂", "what_changes": "the opening", "about": "These values are gathered from the members' own records, and the series may have further members that aren't given here. A pair of members is compared in the methods that have both. The methods disagree on it if two put it in opposite orders, each by more than any stated margin, and it's otherwise too close to tell if one is within that margin. Signs are counted likewise. A percentage is null where the mean size is within the margin. Agreement between methods doesn't show that they're right.", "quantities": [{"quantity": "the barrier for one neutral atom to pass through, from where it lands on the upper face (0 where it falls into the opening; a low one can hide a deep trap, as it leaves out the energy to get away), in eV", "methods_and_checks": ["Plane-wave PAW DFT in our DFT code, on a neutral, free-standing sheet. r²SCAN+rVV10 (in TaS₂ and NbS₂, rev-vdW-DF2) relaxed the minima and paths, which the learned potential PET-MAD-S 1.6 proposed, and the other functionals are single points at its structures. The barriers are unchecked, as we found no measured one for a metal's passage through a known opening. Against related measurements, mostly on supported sheets or bulk crystals, r²SCAN+rVV10 missed two of our marks. Taking a top under the free atom's energy plus 0.3 eV as passable, it gave 4 of 5 reported outcomes (3 of them inferred with DFT's help), but not the only one that was blocked, Au at bilayer silica. For K on graphene it gave a binding 46% (0.46 eV) stronger, and a height just over 7% lower, than those on graphite, against marks of 25% and 7%. It met our marks on 6 bond lengths in graphene's holes (1.2% off on average; 4 are EXAFS fits of N-doped carbon powders) and on adatoms' sites and magnetism (5 of 6 right, but not Co's site). The search can miss a lower path or minimum. A second one, with other random starts and twice the effort, moved 5 of 58 random cases' barriers by over 0.1 eV: one down by 0.4 eV (53%), and four up by 8 to 14%. Another learned potential led DFT to a barrier over 0.1 eV lower in 2 of 27 (by 4 to 5%), and to such a deeper minimum in 1 of 28 (by 7% of its binding). Cells about twice as large moved 10 barriers by 0.05 eV on average (1.5% of their mean, but 45% of the smallest), and their binding energies by up to 7%, though the cases that depend most on the k-mesh weren't among them. In 4 cases VASP, on the same structures, differed by up to 0.02 eV in the barrier (at most 8%) and up to 0.13 eV in the binding energy (29% of that one)."], "members": [{"member": "O in place of one Se of the upper face", "note": "In r²SCAN+rVV10 the cell's moment is 6 μB at the upper landing and 0 at the top, so the barrier assumes that the spin changes freely on the way.", "r²SCAN+rVV10": 2.43, "HSE06+rVV10": 2.96, "rev-vdW-DF2": 1.71, "RPBE": 2.0}, {"member": "no defect", "note": "In r²SCAN+rVV10 the cell's moment is 6 μB at the upper landing and 2 at the top, so the barrier assumes that the spin changes freely on the way.", "r²SCAN+rVV10": 2.48, "HSE06+rVV10": 2.86, "rev-vdW-DF2": 1.99, "RPBE": 2.28}, {"member": "one Se vacancy in the upper face", "note": "In r²SCAN+rVV10 the cell's moment is 4 μB at the upper landing and 2 at the top, so the barrier assumes that the spin changes freely on the way.", "r²SCAN+rVV10": 3.11, "HSE06+rVV10": 3.77, "rev-vdW-DF2": 2.55, "RPBE": 2.83}, {"member": "one W vacancy", "note": "From above the atom relaxes as far as it does from below, so no barrier was found on the way in. What holds it back is the depth of its minimum. Another drop stopped further out, at a height of 3.1 Å and 6.5 eV higher in r²SCAN+rVV10, and the hop in from there wasn't climbed. In r²SCAN+rVV10 the opening holds the atom 7.8 eV more tightly than the perfect sheet does, so getting away costs more than passing.", "r²SCAN+rVV10": 0.0}, {"member": "two Se vacancies, one in each face and as close as they can be", "note": "In r²SCAN+rVV10 the cell's moment is 4 μB at the upper landing and 2 at the top, so the barrier assumes that the spin changes freely on the way. The top is a crossing of two electronic states, and not a smooth saddle. Other functionals would put that crossing elsewhere, so their single points there are probably too low.", "r²SCAN+rVV10": 2.42, "HSE06+rVV10": 3.18, "rev-vdW-DF2": 1.62, "RPBE": 2.06}, {"member": "two neighbouring Se vacancies in the upper face", "note": "In r²SCAN+rVV10 the cell's moment is 4 μB at the upper landing and 2 at the top, so the barrier assumes that the spin changes freely on the way.", "r²SCAN+rVV10": 3.01, "HSE06+rVV10": 3.53, "rev-vdW-DF2": 2.59, "RPBE": 2.73}, {"member": "a vacancy of one W and three of its Se neighbours (cut from the upper face)", "note": "In r²SCAN+rVV10 the opening holds the atom 3.3 eV more tightly than the perfect sheet does, so getting away costs more than passing.", "r²SCAN+rVV10": 0.14, "HSE06+rVV10": 0.1, "rev-vdW-DF2": 0.2, "RPBE": 0.17}, {"member": "two neighbouring empty Se columns", "note": "In r²SCAN+rVV10 the cell's moment is 4 μB at the upper landing and 2 at the top, so the barrier assumes that the spin changes freely on the way. In r²SCAN+rVV10 the opening holds the atom 2.0 eV more tightly than the perfect sheet does, so getting away costs more than passing.", "r²SCAN+rVV10": 1.29, "HSE06+rVV10": 1.9, "rev-vdW-DF2": 0.66, "RPBE": 1.04}, {"member": "a vacancy of one W and all its six Se neighbours", "note": "From above the atom relaxes as far as it does from below, so no barrier was found on the way in. What holds it back is the depth of its minimum. In r²SCAN+rVV10 the opening holds the atom 4.0 eV more tightly than the perfect sheet does, so getting away costs more than passing. ", "r²SCAN+rVV10": 0.0}], "agreement": {"margin": 0.1, "all methods": {"on_each_member's_sign": {"agree": 6, "disagree": 0, "too_close_to_tell": 1}, "on_each_pair's_order": {"agree": 17, "disagree": 1, "too_close_to_tell": 3}}, "HSE06+rVV10 against r²SCAN+rVV10": {"on_each_member's_sign": {"agree": 6, "disagree": 0, "too_close_to_tell": 1}, "on_each_pair's_order": {"agree": 17, "disagree": 0}, "mean_difference": 0.489, "mean_absolute_difference_as_percent_of_the_mean_size": 23.5, "mean_absolute_difference_in_changes_between_members_as_percent_of_their_mean_size": 24.6}, "rev-vdW-DF2 against r²SCAN+rVV10": {"on_each_member's_sign": {"agree": 7, "disagree": 0}, "on_each_pair's_order": {"agree": 17, "disagree": 0}, "mean_difference": -0.509, "mean_absolute_difference_as_percent_of_the_mean_size": 24.7, "mean_absolute_difference_in_changes_between_members_as_percent_of_their_mean_size": 26.8}, "RPBE against r²SCAN+rVV10": {"on_each_member's_sign": {"agree": 7, "disagree": 0}, "on_each_pair's_order": {"agree": 17, "disagree": 0}, "mean_difference": -0.253, "mean_absolute_difference_as_percent_of_the_mean_size": 12.3, "mean_absolute_difference_in_changes_between_members_as_percent_of_their_mean_size": 13.9}}}, {"quantity": "the atom's binding energy in the deepest minimum that was found at the opening with the sheet's atoms in their places, from the free atom (positive where it binds), in eV", "methods_and_checks": ["Plane-wave PAW DFT in our DFT code, on a neutral, free-standing sheet. r²SCAN+rVV10 (in TaS₂ and NbS₂, rev-vdW-DF2) relaxed the minima and paths, which the learned potential PET-MAD-S 1.6 proposed, and the other functionals are single points at its structures. The barriers are unchecked, as we found no measured one for a metal's passage through a known opening. Against related measurements, mostly on supported sheets or bulk crystals, r²SCAN+rVV10 missed two of our marks. Taking a top under the free atom's energy plus 0.3 eV as passable, it gave 4 of 5 reported outcomes (3 of them inferred with DFT's help), but not the only one that was blocked, Au at bilayer silica. For K on graphene it gave a binding 46% (0.46 eV) stronger, and a height just over 7% lower, than those on graphite, against marks of 25% and 7%. It met our marks on 6 bond lengths in graphene's holes (1.2% off on average; 4 are EXAFS fits of N-doped carbon powders) and on adatoms' sites and magnetism (5 of 6 right, but not Co's site). The search can miss a lower path or minimum. A second one, with other random starts and twice the effort, moved 5 of 58 random cases' barriers by over 0.1 eV: one down by 0.4 eV (53%), and four up by 8 to 14%. Another learned potential led DFT to a barrier over 0.1 eV lower in 2 of 27 (by 4 to 5%), and to such a deeper minimum in 1 of 28 (by 7% of its binding). Cells about twice as large moved 10 barriers by 0.05 eV on average (1.5% of their mean, but 45% of the smallest), and their binding energies by up to 7%, though the cases that depend most on the k-mesh weren't among them. In 4 cases VASP, on the same structures, differed by up to 0.02 eV in the barrier (at most 8%) and up to 0.13 eV in the binding energy (29% of that one)."], "members": [{"member": "O in place of one Se of the upper face", "r²SCAN+rVV10": 1.1, "HSE06+rVV10": 0.93, "rev-vdW-DF2": 1.1, "RPBE": 0.49}, {"member": "no defect", "r²SCAN+rVV10": 0.89, "HSE06+rVV10": 0.75, "rev-vdW-DF2": 0.89, "RPBE": 0.41}, {"member": "one Se vacancy in the upper face", "r²SCAN+rVV10": 2.7, "HSE06+rVV10": 2.73, "rev-vdW-DF2": 2.72, "RPBE": 2.11}, {"member": "one W vacancy", "r²SCAN+rVV10": 8.71, "HSE06+rVV10": 8.39, "rev-vdW-DF2": 9.25, "RPBE": 8.37}, {"member": "two Se vacancies, one in each face and as close as they can be", "note": "The top is a crossing of two electronic states, and not a smooth saddle. Other functionals would put that crossing elsewhere, so their single points there are probably too low.", "r²SCAN+rVV10": 2.33, "HSE06+rVV10": 2.38, "rev-vdW-DF2": 2.35, "RPBE": 1.77}, {"member": "two neighbouring Se vacancies in the upper face", "r²SCAN+rVV10": 2.82, "HSE06+rVV10": 2.79, "rev-vdW-DF2": 2.86, "RPBE": 2.26}, {"member": "a vacancy of one W and three of its Se neighbours (cut from the upper face)", "r²SCAN+rVV10": 4.2, "HSE06+rVV10": 3.78, "rev-vdW-DF2": 4.55, "RPBE": 4.02}, {"member": "two neighbouring empty Se columns", "r²SCAN+rVV10": 2.87, "HSE06+rVV10": 2.92, "rev-vdW-DF2": 2.84, "RPBE": 2.22}, {"member": "a vacancy of one W and all its six Se neighbours", "r²SCAN+rVV10": 4.93, "HSE06+rVV10": 4.66, "rev-vdW-DF2": 4.84, "RPBE": 4.48}], "agreement": {"margin": 0.1, "all methods": {"on_each_member's_sign": {"agree": 9, "disagree": 0}, "on_each_pair's_order": {"agree": 33, "disagree": 0, "too_close_to_tell": 3}}, "HSE06+rVV10 against r²SCAN+rVV10": {"on_each_member's_sign": {"agree": 9, "disagree": 0}, "on_each_pair's_order": {"agree": 34, "disagree": 0, "too_close_to_tell": 2}, "mean_difference": -0.136, "mean_absolute_difference_as_percent_of_the_mean_size": 4.8, "mean_absolute_difference_in_changes_between_members_as_percent_of_their_mean_size": 8.0}, "rev-vdW-DF2 against r²SCAN+rVV10": {"on_each_member's_sign": {"agree": 9, "disagree": 0}, "on_each_pair's_order": {"agree": 35, "disagree": 0, "too_close_to_tell": 1}, "mean_difference": 0.0944, "mean_absolute_difference_as_percent_of_the_mean_size": 3.6, "mean_absolute_difference_in_changes_between_members_as_percent_of_their_mean_size": 8.1}, "RPBE against r²SCAN+rVV10": {"on_each_member's_sign": {"agree": 9, "disagree": 0}, "on_each_pair's_order": {"agree": 34, "disagree": 0, "too_close_to_tell": 2}, "mean_difference": -0.491, "mean_absolute_difference_as_percent_of_the_mean_size": 14.5, "mean_absolute_difference_in_changes_between_members_as_percent_of_their_mean_size": 6.5}}}]}